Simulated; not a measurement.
{"formula": "Li3SmSb2", "space_group": "P-3m1", "property": "point defect", "of": {"defect": "interstitial Li"}, "method": {"name": "HSE06 supercell at one k-point, with the atoms held where r²SCAN left them after a search in PBEsol, and corrected for its size", "program": "VASP 6.6.1, with our DFT code for the band gap and the permittivities, and pydefect 0.10.1 for the correction", "known_error": "This sort of defect wasn't checked systematically, but donors' levels deeper than 0.1 eV were 0.3 eV from measured ones on average, and anion vacancies' 0.5 eV; those tests had no host whose gap r²SCAN closes."}, "notes": ["Charges from +1 to −1 were calculated, in a supercell of 54 atoms whose images lie 10.7 Å apart. There, at one mean-value k-point, away from Γ, VASP relaxed six defect structures with PBEsol, and then, with r²SCAN, the best at each charge that the defect held. A relaxation stops, often at its first step in the second functional, once it is predicted to gain under 4 meV more in the first or 8 meV in the second, and that gain is counted. One that runs out of steps may have up to 50 meV left. The size correction (after Kumagai and Oba) uses a static permittivity of 26 to 29 by axis, from our DFT code's perturbation theory with r²SCAN. That functional gives this crystal next to no gap, so the permittivity is a rough one, from a coarse k-mesh that avoids the points of high symmetry, and with the response to a field in HSE06.", "The remaining notes are on the crystal's structure and ground state.", "Sm is calculated as trivalent, with its 4f electrons held in the core, so their moment and levels are left out. Its PAW file is pslibrary's, regenerated with an added f projector that was set by agreement with VASP.", "The ground state's values with spin–orbit coupling are our DFT code's without it, plus the changes that VASP finds in r²SCAN, since our DFT code can't add it with our PAW files that hold 4f electrons in the core."], "caution": "Some of these results are doubtful; see the notes after them.", "values": {"stable_charges": [1, 0], "transition_levels": [{"charges": "+1/0", "above_valence_band_eV": 0.07, "below_conduction_band_eV": 0.0, "kind": "shallow donor"}]}, "structure": {"cell": {"a": 4.567, "c": 7.279}, "sites": [["Li", "1a", 0, 0, 0], ["Li", "2d", "1/3", "2/3", 0.1463], ["Sm", "1b", 0, 0, 0.5], ["Sb", "2d", "1/3", "2/3", 0.7526]], "relaxed_in": "r²SCAN", "starting_structure": "a calculated one from the Materials Project"}, "ground_state": {"method": "r²SCAN", "program": "our DFT code", "energy_above_hull_meV_per_atom": 0, "magnetic_order_without_4f_moments": "none"}, "notes_on_the_results": {"notes": ["VASP then ran HSE06 on two of the defect's structures and on the perfect cell, with the atoms held. Those are the states that were stable in r²SCAN or might become so, and the hybrid hasn't tested any other charge. The valence-band top is the perfect cell's highest level, moved by r²SCAN's step from its k-point to the true top, and the gap of 0.1 eV is HSE06's by our DFT code. Spin–orbit coupling is left out, and may narrow that gap by up to a few tenths of an eV. The 4f electrons of Sm are held in the core, so any band edge, level or trapping that they would bring is left out.", "As the Fermi level rises through the gap, the defect's charge goes from +1 to 0. (+1/0) is shallow: no deeper state of its electron was found, and a hydrogen-like model with a calculated band mass of 0.29 free-electron masses binds it by under 0.01 eV. No negative state was found to be stable in the gap.", "Counting from the valence-band top, the study from r²SCAN's energies, in the same gap, has (+1/0) shallow, under 0.01 eV from the conduction-band bottom by a hydrogen-like model.", "At a charge of +1, it has 1 Li at 2.26 Å, 1 Sb at 2.62 Å and 3 Sm at 2.93 Å.", "In HSE06 some of the charge is in a band at a charge of 0, so that state is left out.", "These further numbers aren't settled. A state at a charge of 0 isn't counted, since some of the charge is in a band. If it is counted, then by HSE06's own states, at +1 and 0, (+1/0) lies 0.19 eV inside the conduction band. The energy of so spread an electron depends on the cell. At its one k-point, the perfect crystal's lowest empty level lies 0.41 eV above the conduction-band bottom, and the electron gains up to 0.11 eV by exchange with itself.", "Only its likeliest places were calculated, so a lower one may have been missed. With so narrow a gap in r²SCAN the bands are far from parabolic, so the band mass is rough, and so is a shallow level's depth. Only the nearest neighbours are listed, so longer bonds may be left out.", "A shallow level's depth isn't the hybrid's own, since the model takes its mass and permittivity from the study in r²SCAN. The level (+1/0) lies so near the valence-band top that the charge +1 may not be stable.", "In r²SCAN the crystal's bands meet or nearly do, so its step to the valence-band top is rough.", "The remaining notes are on the crystal's structure and ground state.", "The ground state's bands, in r²SCAN, touch or overlap only slightly, and that functional can close a real gap."]}, "run_times": {"this_property": ["Our DFT code, r²SCAN single point, 2 runs (6 atoms): 6 s (100 k-points) and 9 s (320 k-points) on 4 vCPUs (Intel Xeon).", "Our DFT code, HSE06 single point (6 atoms, 144 k-points): 17 s on 16 vCPUs (AMD EPYC).", "Our DFT code, r²SCAN single point with band energies (6 atoms, 196 k-points, bands at 4 k-points): 7 s on 4 vCPUs (Intel Xeon).", "Our DFT code, r²SCAN DFPT permittivity and Born charges with their ground state, stopped by an error (6 atoms, 75 k-points): 41 s on 16 vCPUs (Intel Xeon).", "Our DFT code, HSE06 DFPT permittivity and Born charges with their ground state (6 atoms, 75 k-points): 8.2 min on 16 vCPUs (AMD EPYC).", "Our DFT code, r²SCAN DFPT Γ-point phonons with their ground state (6 atoms, 75 k-points): 5.8 min on 4 vCPUs (Intel Xeon).", "pydefect, finite-size charge corrections, 7 runs: 2 to 3 s each on 4 vCPUs (AMD EPYC), summing to 17 s.", "Its runs, timed or not, include those on the perfect crystal, and the semilocal search for the defect's structures."]}}